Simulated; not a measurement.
{"property": "core-level binding energies and their shifts (XPS)", "surface": "bare Cu(111)", "species": "What this step leaves on the surface.", "step": "Dissociative adsorption, on bare Cu(111): Cu(acac)₂ dissociates at its bond to acac", "equation": "Cu(acac)₂ → Cu(acac)* + acac*", "notation": "A star marks what is bound to the surface. acac is acetylacetonato.", "molecules": ["Cu(acac)₂, bis(acetylacetonato)copper"], "structure_from": "r²SCAN+rVV10 in our DFT code relaxed it, after a search with a learned potential. In that functional the step's energy is -2.29 eV, where a negative one is downhill. That doesn't show that the step occurs, and the product may have lower forms.", "series": ["Core levels after a step on several surfaces: Cu(acac)₂ dissociates at its bond to acac, changing the surface"], "slab": "The slab was cut from the bulk crystal, with 4 atomic layers. The lowest 2 are held at the bulk's places. Here its cell has 65 Cu, 10 C, 4 O and 14 H in all, on 0.88 nm², which makes 1.14 of the added species per nm².", "definition": "A binding energy is the energy that takes one electron out of that atom's core shell, with the other electrons relaxed and the nuclei held, as in the main line of an X-ray photoelectron spectrum (XPS). It counts from the Fermi level. For a shift from a gas, the clean face's work function is added. A shift is this line less the other, so that a positive one is a higher binding energy. Its initial-state part is the change in the depth of the shell's Kohn–Sham level without a hole, and its final-state part is the rest, which is negative where the hole is better screened. Satellites, multiplets and vibrations are left out.", "method": "Plane-wave PAW DFT in VASP 6.6.1, in r²SCAN, RPBE and PBEsol, all on that one structure, with a cutoff of 450 eV, real-space projectors, Gaussian smearing of 0.15 eV, a shifted 4×4 mesh, and the Coulomb kernel cut off across the vacuum. The PAW files are Cu, C, O and H. Each energy is the difference of two self-consistent total energies, with and without the hole (ΔSCF). The hole is spherical and has no spin, and the rest of the core is frozen. The runs have no spin. The electron goes to the Fermi level. Our own classical correction, for a charge and its mirror image with the calculated dipole, takes out the repulsion of the hole's periodic images. Charges are Bader's, from critic2, and count the hole's own. They're only a rough guide to a shift, since a hole makes its atom's basin swell, and the border between two atoms of one element moves easily. So a species' gain of Bader electrons overstates what the hole draws from the slab, most of all where its atom is bonded to the surface. A bond here is a distance within about 0.4 Å of the sum of two covalent radii.", "scale": "The calculation gives only differences, so each functional is made to match one measured line of each element, which no shift depends on: Cu 2p3/2 at 932.7 eV from the Fermi level in copper (as given by the X-Ray Data Booklet); O 1s at 539.9 eV in H2O gas (as given by Ozaki et al., 2016); C 1s at 290.84 eV in CH4 gas (as given by Wang and Chong, 2025).", "known_errors": "Our lab check was on faces of metals, clean and with atoms or small molecules. r²SCAN missed 19 measured shifts of the substrate's own top atoms by 0.07 eV on average, or 20% of their mean size (RPBE by 0.06 eV and PBEsol by 0.06 eV), and by 0.1 at most, and had the right sign in 15 of the 15 of 0.2 eV or more. It missed 34 binding energies by 0.20 eV on average, or 0.05% (RPBE by 0.26 eV and PBEsol by 0.27 eV), and by 0.7 at most. In a change of those from one species or surface to another it missed by 0.29 eV, or 23% of the changes' mean size. That met our own marks. It had no case like this one, with such a species on this sort of substrate, so these values' errors may be larger. A transition metal's own line in a compound is less sure: r²SCAN missed 6 measured shifts of Ti, Cr, Fe and Co between gases by 0.45 eV on average, or 18% (HSE06 by 0.30 eV). On the molecules by which we chose the PAW files, r²SCAN's shifts differed on average from those of all-electron PySCF, whose whole core relaxes, by 0.09 eV for Cu (16%; 3 molecules; 0.10 eV in the final-state part alone), 0.03 eV for O (2%; 8 molecules; 0.05 eV in the final-state part alone) and 0.05 eV for C (1%; 10 molecules; 0.03 eV in the final-state part alone). In tests on Al, Cu or Ru, a line moved by 0.02 eV on average and 0.07 at most with the holes twice as far apart, at the same coverage (6 holes, in PBEsol); by 0.01 eV on average and 0.02 at most with a finer k-mesh (6 holes, in PBEsol); by 0.04 eV on average and 0.14 at most with a cutoff of 600 eV and exact projectors (6 holes, in r²SCAN). At the top of a tall species the holes' distance moved one by 0.11 eV. No thicker slab of a metal was tested. No shift of a surface species from a free molecule was checked against measurements, and such a one also has the error of the face's vacuum level. The lines are for this coverage, and include the field of the species in the other cells. In three PBEsol tests outside metals, a quarter of the coverage moved a line by 0.14 to 0.37 eV, or 14 to 27% of the species' change to the vacuum level. A line also depends on its structure: bonds 0.02 Å shorter moved one molecule's Hf 4f by 0.22 eV.", "substrate": {"about": "Its own lines are of a hole in a supercell of 64 atoms of the bulk crystal, at the slab's calculated lattice. The scales' crystals have lattices of their own, so even a pure metal's line can differ a little from the one that sets its scale.", "binding_energy_eV": {"Cu 2p3/2": {"r²SCAN": 932.8, "RPBE": 932.81, "PBEsol": 932.81}}, "clean_face's_work_function_eV": {"r²SCAN": 4.85, "RPBE": 4.61, "PBEsol": 4.92}, "work_function_with_the_species_in_r²SCAN_eV": 3.62}, "lines": [{"line": "Cu 2p3/2", "atom": "Cu1", "which_is": "Cu in C10H14CuO4, bonded to 2 O and C, and to 3 Cu of the surface", "atoms_like_it_with_itself": 1, "bond_lengths_ang": {"O": [2.06, 2.08], "C": [2.15], "surface Cu": [2.38, 2.47, 2.54]}, "height_over_the_clean_face's_outermost_heavy_atom_ang": 1.9, "binding_energy_eV": {"r²SCAN": 931.87, "RPBE": 931.88, "PBEsol": 931.9}, "shifts": [{"from": "the substrate's own line", "eV": {"r²SCAN": -0.93, "RPBE": -0.93, "PBEsol": -0.91}, "initial-state_part_in_r²SCAN_eV": -1.16, "final-state_part_in_r²SCAN_eV": 0.23}, {"from": "free Cu(hfac)(vtms)'s Cu bonded to 2 O and 2 C", "eV": {"r²SCAN": -2.96, "RPBE": -3.07, "PBEsol": -2.89}, "initial-state_part_in_r²SCAN_eV": -0.43, "final-state_part_in_r²SCAN_eV": -2.53}], "in_r²SCAN": {"bader_charge_without_and_with_the_hole_e": [0.52, 0.97], "species'_gain_of_bader_electrons_with_the_hole": 0.64, "correction_for_the_hole's_images_already_included_eV": -0.01}}, {"line": "O 1s", "atom": "O2", "which_is": "O in C10H14CuO4, bonded to C, and to Cu of the surface", "atoms_like_it_with_itself": 2, "bond_lengths_ang": {"C": [1.27], "surface Cu": [2.03]}, "height_over_the_clean_face's_outermost_heavy_atom_ang": 2.0, "binding_energy_eV": {"r²SCAN": 530.91, "RPBE": 530.82, "PBEsol": 530.94}, "shifts": [{"from": "free H2O's O bonded to 2 H", "eV": {"r²SCAN": -4.14, "RPBE": -4.47, "PBEsol": -4.04}, "initial-state_part_in_r²SCAN_eV": 0.75, "final-state_part_in_r²SCAN_eV": -4.89}], "in_r²SCAN": {"bader_charge_without_and_with_the_hole_e": [-1.21, -0.76], "species'_gain_of_bader_electrons_with_the_hole": 0.62, "correction_for_the_hole's_images_already_included_eV": -0.01}}, {"line": "C 1s", "atom": "C3", "which_is": "C in C10H14CuO4, bonded to H and 2 C, and to Cu of the surface", "atoms_like_it_with_itself": 1, "bond_lengths_ang": {"H": [1.09], "C": [1.44, 1.44], "surface Cu": [2.25]}, "height_over_the_clean_face's_outermost_heavy_atom_ang": 2.4, "binding_energy_eV": {"r²SCAN": 283.86, "RPBE": 283.85, "PBEsol": 283.9}, "shifts": [{"from": "free CH4's C bonded to 4 H", "eV": {"r²SCAN": -2.13, "RPBE": -2.38, "PBEsol": -2.02}, "initial-state_part_in_r²SCAN_eV": 1.58, "final-state_part_in_r²SCAN_eV": -3.71}], "in_r²SCAN": {"bader_charge_without_and_with_the_hole_e": [-0.15, -1.23], "species'_gain_of_bader_electrons_with_the_hole": 0.65, "correction_for_the_hole's_images_already_included_eV": -0.02}}, {"line": "O 1s", "atom": "O4", "which_is": "O in C10H14CuO4, bonded to C and Cu", "atoms_like_it_with_itself": 2, "bond_lengths_ang": {"C": [1.25], "Cu": [2.06]}, "height_over_the_clean_face's_outermost_heavy_atom_ang": 2.8, "binding_energy_eV": {"r²SCAN": 530.96, "RPBE": 530.88, "PBEsol": 530.98}, "shifts": [{"from": "free H2O's O bonded to 2 H", "eV": {"r²SCAN": -4.09, "RPBE": -4.41, "PBEsol": -4.0}, "initial-state_part_in_r²SCAN_eV": 0.77, "final-state_part_in_r²SCAN_eV": -4.86}], "in_r²SCAN": {"bader_charge_without_and_with_the_hole_e": [-1.2, -0.75], "species'_gain_of_bader_electrons_with_the_hole": 0.71, "range_of_the_like_atoms'_initial-state_shifts_from_this_one_eV": [0.0, 0.09], "correction_for_the_hole's_images_already_included_eV": -0.01}}, {"line": "C 1s", "atom": "C5", "which_is": "C in C10H14CuO4, bonded to O and 2 C", "atoms_like_it_with_itself": 4, "bond_lengths_ang": {"O": [1.25], "C": [1.44, 1.5]}, "height_over_the_clean_face's_outermost_heavy_atom_ang": 2.8, "binding_energy_eV": {"r²SCAN": 285.9, "RPBE": 285.73, "PBEsol": 285.86}, "shifts": [{"from": "free CH4's C bonded to 4 H", "eV": {"r²SCAN": -0.09, "RPBE": -0.5, "PBEsol": -0.06}, "initial-state_part_in_r²SCAN_eV": 4.1, "final-state_part_in_r²SCAN_eV": -4.19}], "in_r²SCAN": {"bader_charge_without_and_with_the_hole_e": [0.82, -0.34], "species'_gain_of_bader_electrons_with_the_hole": 0.88, "range_of_the_like_atoms'_initial-state_shifts_from_this_one_eV": [-0.01, 0.08], "correction_for_the_hole's_images_already_included_eV": 0.0}}, {"line": "C 1s", "atom": "C6", "which_is": "C in C10H14CuO4, bonded to H, 2 C and Cu", "atoms_like_it_with_itself": 1, "bond_lengths_ang": {"H": [1.09], "C": [1.43, 1.43], "Cu": [2.15]}, "height_over_the_clean_face's_outermost_heavy_atom_ang": 3.2, "binding_energy_eV": {"r²SCAN": 284.15, "RPBE": 284.11, "PBEsol": 284.16}, "shifts": [{"from": "free CH4's C bonded to 4 H", "eV": {"r²SCAN": -1.84, "RPBE": -2.13, "PBEsol": -1.76}, "initial-state_part_in_r²SCAN_eV": 1.67, "final-state_part_in_r²SCAN_eV": -3.51}], "in_r²SCAN": {"bader_charge_without_and_with_the_hole_e": [-0.12, -1.25], "species'_gain_of_bader_electrons_with_the_hole": 0.68, "correction_for_the_hole's_images_already_included_eV": -0.04}}, {"line": "C 1s", "atom": "C7", "which_is": "C in C10H14CuO4, bonded to 3 H and C", "atoms_like_it_with_itself": 4, "bond_lengths_ang": {"H": [1.09, 1.09, 1.09], "C": [1.5]}, "height_over_the_clean_face's_outermost_heavy_atom_ang": 3.7, "doubt": "With a hole in every cell the work function is under 2 eV, so the species probably draws too many electrons. In one such test, putting the holes twice as far apart cut those by 30%, and the line by 0.11 eV.", "binding_energy_eV": {"r²SCAN": 284.9, "RPBE": 284.86, "PBEsol": 284.78}, "shifts": [{"from": "free CH4's C bonded to 4 H", "eV": {"r²SCAN": -1.09, "RPBE": -1.37, "PBEsol": -1.14}, "initial-state_part_in_r²SCAN_eV": 1.5, "final-state_part_in_r²SCAN_eV": -2.59}], "in_r²SCAN": {"bader_charge_without_and_with_the_hole_e": [0.06, -1.1], "species'_gain_of_bader_electrons_with_the_hole": 0.62, "range_of_the_like_atoms'_initial-state_shifts_from_this_one_eV": [0.0, 0.07], "correction_for_the_hole's_images_already_included_eV": -0.1}}, {"line": "Cu 2p3/2", "atom": "Cu8", "which_is": "surface Cu bonded to 9 Cu, and to C of the species", "atoms_like_it_with_itself": 1, "bond_lengths_ang": {"Cu": "2.50 to 2.63", "species C": [2.25]}, "height_over_the_clean_face's_outermost_heavy_atom_ang": 0.2, "binding_energy_eV": {"r²SCAN": 932.6, "RPBE": 932.6, "PBEsol": 932.6}, "shifts": [{"from": "the substrate's own line", "eV": {"r²SCAN": -0.2, "RPBE": -0.21, "PBEsol": -0.21}, "initial-state_part_in_r²SCAN_eV": -0.23, "final-state_part_in_r²SCAN_eV": 0.03}], "in_r²SCAN": {"bader_charge_without_and_with_the_hole_e": [0.11, 0.6], "correction_for_the_hole's_images_already_included_eV": 0.0}}, {"line": "Cu 2p3/2", "atom": "Cu9", "which_is": "surface Cu bonded to 9 Cu, and to Cu of the species", "atoms_like_it_with_itself": 3, "bond_lengths_ang": {"Cu": "2.47 to 2.54", "species Cu": [2.47]}, "height_over_the_clean_face's_outermost_heavy_atom_ang": 0.0, "binding_energy_eV": {"r²SCAN": 932.63, "RPBE": 932.63, "PBEsol": 932.62}, "shifts": [{"from": "the substrate's own line", "eV": {"r²SCAN": -0.17, "RPBE": -0.18, "PBEsol": -0.2}, "initial-state_part_in_r²SCAN_eV": -0.24, "final-state_part_in_r²SCAN_eV": 0.07}], "in_r²SCAN": {"bader_charge_without_and_with_the_hole_e": [-0.01, 0.48], "range_of_the_like_atoms'_initial-state_shifts_from_this_one_eV": [-0.08, 0.05], "correction_for_the_hole's_images_already_included_eV": 0.0}}, {"line": "Cu 2p3/2", "atom": "Cu10", "which_is": "surface Cu bonded to 9 Cu, and to O of the species", "atoms_like_it_with_itself": 2, "bond_lengths_ang": {"Cu": "2.52 to 2.58", "species O": [2.03]}, "height_over_the_clean_face's_outermost_heavy_atom_ang": 0.1, "binding_energy_eV": {"r²SCAN": 932.4, "RPBE": 932.4, "PBEsol": 932.4}, "shifts": [{"from": "the substrate's own line", "eV": {"r²SCAN": -0.41, "RPBE": -0.41, "PBEsol": -0.41}, "initial-state_part_in_r²SCAN_eV": -0.42, "final-state_part_in_r²SCAN_eV": 0.01}], "in_r²SCAN": {"bader_charge_without_and_with_the_hole_e": [0.22, 0.71], "correction_for_the_hole's_images_already_included_eV": 0.0}}], "agreement_of_the_functionals": {"shifts_whose_sign_they_agree_on": 10, "shifts_whose_sign_they_disagree_on": 0, "other_shifts_within_0.1_eV_of_zero_in_one_or_more": 1, "their_mean_span": "0.23 eV, or 14% of the shifts' mean size"}, "clean_face's_top_atoms'_binding_energies_in_r²SCAN_eV": ["Cu bonded to 9 Cu, 0.0 Å deep: 932.48", "Cu bonded to 12 Cu, 2.0 Å deep: 932.77"], "structure": {"about": "In Å, with z along the outward normal. The atoms with lines are numbered, and the rest of the species and the slab's nearest atoms follow.", "cell_ang": [[10.07, 0.0, 0.0], [-5.035, 8.721, 0.0], [0.0, 0.0, 21.0]], "atoms": ["Cu1 0.00 0.00 0.00", "O2 2.58 -2.11 0.11", "C3 -3.13 0.64 0.49", "O4 -0.97 1.61 0.85", "C5 -2.22 1.71 0.83", "C6 1.71 -0.23 1.30", "C7 0.99 -2.58 1.80", "Cu8 -3.46 0.71 -1.74", "Cu9 0.27 -1.48 -1.96", "Cu10 2.81 -1.50 -1.81", "C 1.82 -1.62 1.00", "C 2.65 0.78 0.91", "C 2.45 2.17 1.44", "O 3.65 0.56 0.18", "H 0.29 -2.08 2.46", "H 0.43 -3.22 1.11", "H 1.66 -3.22 2.38", "H 1.08 0.03 2.14", "H 1.64 2.25 2.16", "H 2.22 2.82 0.58", "H 3.39 2.53 1.87", "C -3.84 -1.66 1.20", "C -2.75 -0.72 0.76", "O -1.57 -1.15 0.73", "C -2.81 3.01 1.28", "H -4.81 -1.39 0.80", "H -3.58 -2.69 0.93", "H -3.90 -1.61 2.30", "H -4.18 0.87 0.68", "H -2.21 3.85 0.92", "H -2.79 3.03 2.37", "H -3.84 3.13 0.95", "Cu 4.03 0.72 -1.80", "Cu -0.98 0.73 -2.04", "Cu 0.29 -2.93 -3.96", "Cu -2.19 -1.49 -1.93", "Cu 1.57 -0.76 -3.94", "Cu -0.97 -0.75 -4.00", "Cu 1.49 0.71 -1.93", "Cu -0.97 -3.67 -1.93", "Cu 1.53 -3.67 -1.93", "Cu -2.24 2.91 -1.98", "Cu 4.05 -0.74 -3.90", "Cu 4.10 -3.68 -1.96", "Cu 2.81 -2.92 -3.94", "Cu 5.35 -1.50 -1.96", "Cu -4.75 2.91 -1.94", "Cu -4.75 1.40 -3.88", "Cu -2.24 -5.81 -1.96", "Cu -3.48 -0.73 -3.93", "Cu -2.26 1.43 -3.97", "Cu -3.48 -3.66 -1.94", "Cu 5.32 -5.84 -1.93", "Cu -2.23 -2.93 -3.97", "Cu 0.30 1.44 -4.00"]}, "run_times": ["the ground state of a slab in VASP, in PBEsol and then RPBE and then r²SCAN (93 atoms): 2,609 s on 16 vCPUs (Intel Xeon).", "a core hole of a slab in VASP, in PBEsol and then RPBE and then r²SCAN, 10 runs (93 atoms): 1,569 to 2,820 s each on 16 vCPUs (AMD EPYC, Intel Xeon)."]}